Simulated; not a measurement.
{"formula": "Ca2Al3", "space_group": "Fdd2", "property": "optical response and colour of a metal", "method": {"name": "r²SCAN", "program": "dft", "known_error": "In our tests on 21 metals, its reflectance near 633 nm missed the measured one by 4 percentage points in the median, but by 19 to 28 in copper, TiN and AuAl₂, and in an earlier test by 38 in VN."}, "notes": ["The spectrum is that of independent particles, without local fields or spin–orbit coupling. The free electrons' damping isn't calculated, but taken as 0.1 eV. The transitions between bands are smeared by 0.1 eV, and their lifetimes, which would smooth peaks and dips, are left out.", "A reflectance is a flat surface's at normal incidence, and the colour is that of its mirror reflection in daylight. They and ε are means over polarisations. The film is free-standing and has that mean ε, and the sunlight is AM1.5G. The sphere is far smaller than the wavelength, and a value for a range is a mean over photon energy.", "The lowest plasmon is taken as the first energy at which ε₁ rises through zero with an ε₂ under 2, or under 5 if that zero is sharp. The strongest peak of energy loss can lie far higher. Over 8 eV ε₁ often grazes zero, so the plasmon can be many eV wide, and another zero could have counted. Its energy hasn't been tested against measurement."], "values": {"unscreened_plasma_energy_of_free_electrons_eV": 2.84, "least_unscreened_plasma_energy_over_polarisations_eV": 2.16, "polarisation_of_plasmon_and_onset": "along a", "lowest_plasmon_eV": 12.21, "interband_onset_eV": null, "reflectance_percent": {"450 nm": 58, "550 nm": 65, "633 nm": 67, "650 nm": 66}, "permittivity_at_633_nm": {"ε1": -11, "ε2": 20}, "interband_ε2": {"0.5 eV": 77, "0.75 eV": 48, "1 eV": 46, "1.25 eV": 42, "1.5 eV": 31, "2 eV": 19, "3 eV": 9.5, "5 eV": 4.5}, "plasmonic_quality_−ε1/ε2_at_633_nm": 0.54, "colour_CIELAB": {"L*": 84, "a*": 0, "b*": 6, "C*": 6}, "sunlight_absorbed_by_an_opaque_piece_percent": 36, "daylight_through_a_10_nm_film_percent": 27, "width_of_hyperbolic_range_eV": 0.0, "absorption_of_a_small_sphere_in_water_um2_per_um3": {"400 to 700 nm": 19, "700 to 1350 nm": 4.1}, "mean_interband_ε2_from_800_to_2500_nm": 46}, "structure": {"cell": {"a": 10.094, "b": 15.92, "c": 6.091}, "sites": [["Ca", "16b", 0.0798, 0.2005, 0], ["Al", "8a", 0, 0, 0.2295], ["Al", "16b", 0.0765, 0.1243, 0.5061]], "relaxed_in": "r²SCAN", "starting_structure": "a calculated one from the Alexandria database"}, "ground_state": {"method": "r²SCAN", "program": "dft", "energy_above_hull_meV_per_atom": 55, "magnetic_order": "none"}, "notes_on_the_results": {"notes": ["The free electrons' plasma energy is 2.84 eV (3.6 along a, 2.2 along b and 2.6 along c). The plasmon is given for light polarised along a, where the crystal conducts best. With the transitions between bands, the lowest plasmon lies at 12.21 eV, where that polarisation's ε₁ rises through zero and ε₂, with the free electrons' part, is 0.11.", "Up to 8 eV, the mean ε₂ of the transitions between bands has a local peak of 77 at 0.4 eV. For light polarised along a, the ε₂ of the transitions between bands is already over 1 at 0.3 eV, the lowest energy that is looked at, so no onset is given. A clear window, in which it stays under 1 just above the plasmon, is looked for only where the plasmon lies under 5 eV.", "At 633 nm, by axis, ε is −15 + 19i along a, −17 + 19i along b and −0.30 + 23i along c. Depending on the polarisation, it reflects 71% along a, 73% along b and 56% along c, a contrast of 17 points.", "The absorption of a small sphere of it in water has no strong, clear peak between 0.5 and 5 eV, but rises to 121 μm² per μm³ by 5 eV. The sphere's plasmon needs ε₁ near −3.5 and a small ε₂.", "From 0.3 eV, the lowest energy that is looked at, to 1.17 eV, ε₁ is negative for one polarisation and positive for another, and that is the widest of several such stretches. But to count as hyperbolic it has to be larger in size than ε₂ in both, and no such range is 0.05 eV wide. Within that stretch it comes nearest at 0.72 eV, where ε is −25 + 60i along a, 20 + 61i along b and 13 + 30i along c."]}, "run_times": {"this_property": ["r²SCAN single point with independent-particle optics (10 atoms, 240 k-points, 120-point k-mesh for the optics, 119 bands, k·p interpolation between the k-points): 2.2 min on 4 vCPUs (Intel Xeon Platinum 8488C)."]}}